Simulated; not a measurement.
{"property": "formation energy and charge levels of a defect in a 2D semiconductor or insulator", "host": "monolayer PdSe₂ (pentagonal)", "formula": "PdSe2", "defect": "P on a site of Se", "symbol": "P_Se", "series": ["Atoms on a site of Se, in monolayer PdSe₂, with what is put in changing", "Monolayers with P on the site of an anion, with the host changing"], "method": "Plane-wave PAW DFT in our DFT code, on a free-standing monolayer that repeats only in its plane, with no symmetry and no vibrations. r²SCAN+rVV10 made 62 rough relaxations in a cell of 48 sites at one k-point, from different sites, remade bonds, random moves and net spins, and from the lowest neutral shapes among 120 relaxations in the learned potential PET-MAD and in another. r²SCAN+rVV10 relaxed the lowest few at each charge in the main cell of 72 sites at Γ, and HSE06, which has no dispersion here, relaxed the lowest few of those, and each charge's shape at the next. r²SCAN+rVV10 also tried HSE06's lowest. rev-vdW-DF2 relaxed only r²SCAN+rVV10's lowest, or failing that HSE06's. Each of these three functionals has its own lattice, which is held. Forces were brought under 0.025 eV/Å. The charges from −2 to +2 were tried. The screened hybrid is a single point on HSE06's structure. It is r²SCAN with a share of exact exchange that follows the sheet's calculated screening, from 7% at short range to 100% at long range. Spin–orbit coupling is only in the values that name it, which are single points with any moment along the normal. Each listed charge's lowest state in the main cell was tested by our DFT code's search for lower electronic states. A charged cell is corrected to a lone defect by our own form of the dielectric-slab correction (after Komsa and others, Phys. Rev. X 4, 031044), with r²SCAN+rVV10's static polarisabilities and the far atoms' potentials.", "lab_check_and_known_error": "This kind missed its lab check for levels, sites and ionisation energies, and passed it for the type of doping. The levels were measured by tunnelling in Mo and W dichalcogenides on substrates, while these sheets are free, and are themselves uncertain by 0.1 to 0.35 eV. With spin–orbit shifts added, HSE06's one-electron levels missed 21 measured depths by 0.30 eV on average (14% of the gap, against a mark of 10%), mostly by being shallower, and ordered 87% of clearly different pairs rightly. Its charge transition levels missed 12 by 0.29 eV (15%), the screened hybrid's by 0.27 (14%), and both ordered only 55% rightly. HSE06 had the measured type of doping in 24 of 26 cases, and the site, shape or spin in 10 of 14, some of them measured on thicker crystals, and two hosts' ionisation energies missed by 3% on average. Before doubtful measurements were set aside those were 25 of 29, 10 of 15 and, for three hosts, 6%. No formation energy was checked against a measurement. In r²SCAN+rVV10, and mostly in Mo and W dichalcogenides, a cell about twice as large moved formation energies and levels by 0.02 eV on average (under 1% of the mean energy or gap), though a shallow carrier's can move by 0.2. In that functional VASP repeated 49 formation energies to 0.02 eV on average (0.7% of their mean size), and 99 levels to under 0.01 eV (0.3% of the gap). In 59 cases from across this kind, a search with three times the starts found an HSE06 state that was over 0.1 eV lower (4% of a typical gap) at 10 of 195 charges, by up to 0.85 eV, though at none in a Mo or W dichalcogenide.", "definitions": "A defect counts as named while its guests stay near their sites and no other atom leaves its own by most of a bond. Other defects of the same atoms, such as swaps, weren't searched in full. Charge transition levels are thermodynamic, between the lowest shapes and spins found at each charge, and include the weakly screened energy of charging a sheet in vacuum. Of the band gaps, only the screened hybrid's and G₀W₀'s have that energy too, so a level just beyond another method's edge (a negative depth) can be inside a free sheet's gap. The screened hybrid's depths can be a few tenths of an eV too large, as its gap is mostly wider than G₀W₀'s and lacks spin–orbit coupling. A substrate or a dielectric would narrow the gap, and make donors and acceptors shallower. A carrier spreads over the cell if its mean weight on the outer half of the atoms is over 60% of that on all. A charge that is only such a carrier isn't counted, and a method that doesn't hold a charge has no value for its levels. A defect that is positive at mid-gap acts as a donor, and one that is negative as an acceptor, while a neutral one may still be a deep trap. There two charges are given where a level lies within 0.1 eV, and a neutral defect's spread carrier counts as given up. The screening length is 2π times the in-plane polarisability. One-electron levels are Kohn–Sham eigenvalues above that method's valence band, aligned by the far atoms with no charge correction. They're among the ten bands on either side of the last filled one, less those that spread over the cell. Without spin or spin–orbit coupling each holds two electrons. HSE06's solid reservoirs have r²SCAN+rVV10's cells, which are scaled to its own minimum unless they hold layers, chains or molecules. In a limit that is rich in one of the host's elements, the monolayer sets the other's, and no further compound is considered. A method in which the monolayer is unstable against its elements has no such limits. Heights count from the bent sheet, and nearest atoms are in Å from the defect's middle, with z along the normal. Moments are Hirshfeld's. A small v is a vacancy.", "notes": ["HSE06 suits metals poorly, so its formation energies that rest on metallic Pd are less sure, though the levels don't rest on that. In HSE06, r²SCAN+rVV10 and rev-vdW-DF2 that metal has a cohesion of about 3.0, 4.4 and 4.0 eV an atom.", "At the charge +2, r²SCAN+rVV10 didn't hold a further hole at the defect.", "At the charge -2, r²SCAN+rVV10 didn't hold a further electron at the defect."], "host_values": {"lattice_constants_Å": {"HSE06": [5.681, 5.846], "r²SCAN+rVV10": [5.642, 5.846], "rev-vdW-DF2": [5.678, 5.882]}, "bonds_in_HSE06_Å": {"Se–Se": [2.37], "Pd–Se": [2.43, 2.44]}, "band_gap_eV": {"HSE06": 2.21, "screened hybrid": 2.8, "r²SCAN+rVV10": 1.61, "rev-vdW-DF2": 1.39, "r²SCAN+rVV10 with spin–orbit coupling": 1.6, "G₀W₀ from r²SCAN, on HSE06's structure": 2.54}, "valence_band_from_the_vacuum_eV": {"HSE06": -5.97, "screened hybrid": -6.3, "r²SCAN+rVV10": -5.61, "rev-vdW-DF2": -5.6, "r²SCAN+rVV10 with spin–orbit coupling": -5.61}, "static_screening_length_in_r²SCAN+rVV10_Å": 28.5, "formation_energy_eV_per_formula_unit": {"HSE06": -1.3, "r²SCAN+rVV10": -0.51, "rev-vdW-DF2": -0.38}}, "formation_energy_when_neutral_eV": {"from black P and solid Se (P3_121)": {"HSE06": 0.69, "r²SCAN+rVV10": 0.6, "rev-vdW-DF2": 0.58}, "on the two limits": "They are lower bounds, since a guest's own compounds with the host's elements may form first, which can raise them by several eV.", "Se-rich, with P from black P": {"HSE06": 0.69, "r²SCAN+rVV10": 0.6, "rev-vdW-DF2": 0.58}, "Pd-rich, with P from black P": {"HSE06": 0.04, "r²SCAN+rVV10": 0.34, "rev-vdW-DF2": 0.39}}, "charge_with_the_Fermi_level_at_mid_gap": {"HSE06": "0", "screened hybrid": "0", "r²SCAN+rVV10": "0", "rev-vdW-DF2": "0"}, "charges_stable_within_the_gap": {"HSE06": [1, 0, -1], "screened hybrid": [1, 0, -1]}, "charge_transition_levels": [{"transition": "(+1/0)", "from_the_vacuum_eV": {"HSE06": -5.82, "screened hybrid": -5.81, "r²SCAN+rVV10": -5.68, "rev-vdW-DF2": -5.65, "r²SCAN+rVV10 with spin–orbit coupling": -5.68}, "above_the_valence_band_eV": {"HSE06": 0.15, "screened hybrid": 0.49, "r²SCAN+rVV10": -0.07, "rev-vdW-DF2": -0.06, "r²SCAN+rVV10 with spin–orbit coupling": -0.07}, "below_the_conduction_band_eV": {"HSE06": 2.06, "screened hybrid": 2.31, "r²SCAN+rVV10": 1.68, "rev-vdW-DF2": 1.45, "r²SCAN+rVV10 with spin–orbit coupling": 1.68}}, {"transition": "(0/-1)", "from_the_vacuum_eV": {"HSE06": -4.37, "screened hybrid": -4.39, "r²SCAN+rVV10": -4.37, "rev-vdW-DF2": -4.54, "r²SCAN+rVV10 with spin–orbit coupling": -4.37}, "above_the_valence_band_eV": {"HSE06": 1.61, "screened hybrid": 1.91, "r²SCAN+rVV10": 1.24, "rev-vdW-DF2": 1.06, "r²SCAN+rVV10 with spin–orbit coupling": 1.23}, "below_the_conduction_band_eV": {"HSE06": 0.6, "screened hybrid": 0.89, "r²SCAN+rVV10": 0.37, "rev-vdW-DF2": 0.33, "r²SCAN+rVV10 with spin–orbit coupling": 0.37}}], "agreement_of_the_methods": "HSE06, r²SCAN+rVV10 and rev-vdW-DF2 agree on the sign of the formation energy from the elements, and span 0.11 eV, or 16% of the largest. HSE06, screened hybrid, r²SCAN+rVV10 and rev-vdW-DF2 agree on its charge at mid-gap. From the vacuum, the 4 functionals' (+1/0) levels span 0.17 eV, or 8% of HSE06's gap. From the vacuum, the 4 functionals' (0/-1) levels span 0.17 eV, or 8% of HSE06's gap.", "states": [{"charge": 1, "method": "HSE06", "net_spin_μB": 0, "structure": "One P lies 0.75 Å inwards and 0.17 Å sideways from a site of Se, with 1 Se at 2.14 Å and 2 Pd at 2.23 Å. The sheet bends by 0.1 Å across the cell.", "Bader_charges_e": ["P +0.40"], "one_electron_levels_in_the_gap_eV": {"HSE06": ["0.93: empty, 39% on P, 32% on Se, 29% on Pd", "1.90: empty, 55% on Se, 41% on Pd", "2.06: empty, 55% on Se, 42% on Pd", "2.10: empty, 55% on Se, 42% on Pd"], "r²SCAN+rVV10 with spin–orbit coupling": ["0.46 (×2): empty", "1.35 (×2): empty", "1.49 (×2): empty", "1.53 (×2): empty"]}, "charge_correction_eV": 0.67, "nearest_atoms": ["P 0.00 0.00 -0.13", "Se -1.43 1.51 -0.66", "Pd 2.08 0.79 -0.22", "Pd -0.77 -2.09 -0.21", "Se 2.74 -1.46 -0.96", "Se 1.46 -2.78 0.54", "Se 1.49 3.01 0.60", "Se -3.06 -1.49 -0.87", "Pd -3.64 0.75 -0.11"]}, {"charge": 0, "method": "HSE06", "net_spin_μB": 1, "structure": "One P lies 0.48 Å inwards and 0.10 Å sideways from a site of Se, with 1 Se at 2.23 Å and 2 Pd at 2.28 Å.", "largest_moments_μB": ["P 0.53", "Se 0.11", "Pd 0.09", "Pd 0.08"], "Bader_charges_e": ["P +0.21"], "one_electron_levels_in_the_gap_eV": {"HSE06": ["0.27: up, filled, 42% on Se, 30% on P, 28% on Pd", "1.59: down, empty, 34% on P, 34% on Se, 32% on Pd"], "r²SCAN+rVV10 with spin–orbit coupling": ["0.26: filled", "1.00: empty"]}, "nearest_atoms": ["P 0.00 0.00 0.14", "Se -1.35 1.45 -0.90", "Pd -0.71 -2.14 -0.16", "Pd 2.13 0.74 -0.20", "Se 1.51 -2.83 0.58", "Se 1.49 2.94 0.60", "Se 2.78 -1.50 -0.91", "Se -2.95 -1.49 -0.86", "Pd -3.54 0.74 -0.10", "Pd -0.70 3.67 -0.14"]}, {"charge": -1, "method": "HSE06", "net_spin_μB": 0, "structure": "One P lies 0.10 Å inwards and 0.07 Å sideways from a site of Se, with 1 Se at 2.31 Å and 2 Pd at 2.33 Å.", "Bader_charges_e": ["P +0.10"], "one_electron_levels_in_the_gap_eV": {"HSE06": ["0.14: filled, 66% on Se, 28% on Pd, 6% on P", "0.82: filled, 36% on Se, 35% on P, 29% on Pd"], "r²SCAN+rVV10 with spin–orbit coupling": ["0.10 (×2): filled", "0.69 (×2): filled"]}, "charge_correction_eV": 0.67, "nearest_atoms": ["P 0.00 0.00 0.57", "Se -1.26 1.36 -0.79", "Pd -0.65 -2.14 -0.06", "Pd 2.11 0.68 -0.15", "Se 1.48 2.87 0.66", "Se 1.56 -2.87 0.67", "Se 2.77 -1.54 -0.86", "Se -2.85 -1.46 -0.79", "Pd -3.51 0.73 -0.04", "Pd -0.70 3.62 -0.06"]}], "lowest_neutral_shapes_of_the_search": [{"method": "r²SCAN+rVV10, roughly, in the small cell", "above_the_lowest_eV": 0.0, "net_spin_μB": 1, "structure": "One P lies 0.49 Å inwards and 0.09 Å sideways from a site of Se, with 1 Se at 2.24 Å and 2 Pd at 2.27 Å."}, {"method": "r²SCAN+rVV10, roughly, in the small cell", "above_the_lowest_eV": 0.92, "net_spin_μB": 1, "structure": "One Se lies 0.48 Å outwards and 1.21 Å sideways from a site of Se, with 1 P at 2.29 Å and 2 Pd at 2.50 Å. From it, that site's other neighbours are 1 Se at 3.55 Å. One P lies 0.62 Å inwards and 0.14 Å sideways from a site of Se, with 2 Pd at 2.25 and 2.31 Å and 2 Se at 2.29 Å. Those two sites are 3.33 Å apart, in one plane of atoms. The sheet bends by 0.4 Å across the cell."}], "run_times": ["r²SCAN+rVV10 single point in our DFT code (48 atoms): 26 s on 4 vCPUs (AMD EPYC).", "r²SCAN+rVV10 rough relaxations of the search, up to eight in turn, in our DFT code, 14 runs (48 atoms): 77 to 2,551 s each on 4 vCPUs (AMD EPYC, Intel Xeon).", "relaxations with a learned potential, and not DFT (48 atoms): 9 s on one shared H100.", "relaxations with the learned potential PET-MAD, and not DFT (48 atoms): 56 s on 16 vCPUs (Intel Xeon).", "r²SCAN+rVV10 single point in our DFT code, 5 runs (72 atoms): 28 to 67 s each on 16 vCPUs (AMD EPYC).", "r²SCAN+rVV10 relaxation in our DFT code, 5 runs (72 atoms): 46 to 137 s each on 16 vCPUs (AMD EPYC, Intel Xeon).", "HSE06 single point in our DFT code (72 atoms): 16 s on one H200.", "HSE06 relaxation in our DFT code, 3 runs (72 atoms): 92 to 591 s each on 16 vCPUs (AMD EPYC, Intel Xeon).", "HSE06 search for a lower electronic state in our DFT code, 3 runs (72 atoms): 27 to 40 s each on one H200.", "r²SCAN+rVV10 search for a lower electronic state in our DFT code, 3 runs (72 atoms): 113 to 209 s each on 16 vCPUs (AMD EPYC, Intel Xeon).", "screened hybrid single point in our DFT code (72 atoms): 26 s on one H200.", "screened hybrid single point with a search for a lower electronic state in our DFT code, 3 runs (72 atoms): 33 to 66 s each on one H200.", "rev-vdW-DF2 single point in our DFT code (72 atoms): 23 s on 16 vCPUs (AMD EPYC).", "rev-vdW-DF2 relaxation with a search for a lower electronic state in our DFT code, 3 runs (72 atoms): 35 to 165 s each on 16 vCPUs (AMD EPYC, Intel Xeon).", "r²SCAN+rVV10 spin–orbit single point in our DFT code (72 atoms): 11 s on one H200.", "r²SCAN+rVV10 spin–orbit single point with a search for a lower electronic state in our DFT code, 3 runs (72 atoms): 15 to 29 s each on one H200."]}